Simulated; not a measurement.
{"formula": "TbNi10Si2", "space_group": "P4/nmm", "property": "plasma frequency and Fermi velocity", "method": {"name": "r²SCAN", "program": "Our DFT code and BoltzTraP2 26.3.1", "known_error": "In our tests on 28 metals, its plasma frequencies missed the measured ones by 13% in the median and were mostly too high, most of all in the magnets Fe and FeSn, at 1.7 and 2.6 times the measured."}, "notes": ["BoltzTraP2 interpolated the bands from 1134 irreducible k-points. The sums over the Fermi surface are at 300 K, without spin–orbit coupling. The plasma frequency is Drude's, unscreened. All electrons are taken to have one mean free path λ, which isn't calculated. Correlations that make electrons heavier are left out.", "These are the figures of the magnetic order that is given, and can change much with that order.", "The remaining notes are on the crystal's structure and ground state.", "Tb is calculated as trivalent, with its 4f electrons held in the core, so their moment and levels are left out. Its PAW file is pslibrary's, regenerated with an added f projector that was set by agreement with VASP."], "caution": "The crystal's structure or ground state is in some doubt; see the notes after the results.", "structure": {"origin_choice": 2, "cell": {"a": 8.097, "c": 4.635}, "sites": [["Tb", "2c", 0.25, 0.25, 0.2194], ["Ni", "4d", 0, 0, 0], ["Ni", "8i", 0.25, 0.0245, 0.7285], ["Ni", "8i", 0.25, 0.6035, 0.2378], ["Si", "4e", 0, 0, 0.5]], "relaxed_in": "r²SCAN", "starting_structure": "a measured one from the Crystallography Open Database"}, "values": {"plasma_frequency_eV": 2.78, "rms_fermi_velocity_1e5_m_per_s": 2.06, "resistivity_times_mean_free_path_1e-16_ohm_m2": 15.7, "lowest_plasma_frequency_eV": 2.56, "highest_plasma_frequency_eV": 2.89, "resistivity_times_mean_free_path_along_best_axis_1e-16_ohm_m2": 14.6, "resistivity_times_mean_free_path_along_worst_axis_1e-16_ohm_m2": 18.4, "spin_polarisation_of_current_percent": 33}, "ground_state": {"method": "r²SCAN", "program": "our DFT code", "energy_above_hull_meV_per_atom": 16, "magnetic_order_without_4f_moments": "ferromagnetic", "kind_of_order_is_decided_in_this_method": false}, "notes_on_the_results": {"notes": ["The plasma frequency is 2.89 eV in the ab plane and 2.56 along c, with a root mean square of 2.78.", "The resistivity times λ is 14.6 × 10⁻¹⁶ Ω m² in the ab plane and 18.4 along c, with a harmonic mean of 15.7.", "The mean plasma frequency is 2.27 eV for the majority spin and 1.61 eV for the minority spin, which add in squares. In these sums the two spins have 0.26 and 0.56 states per eV and atom, with root-mean-square velocities of 2.99 and 1.45 × 10⁵ m/s. With one relaxation time, the current's spin polarisation is 33%, in favour of the majority spin.", "The remaining notes are on the crystal's structure and ground state.", "The magnetic order is undecided, since the lowest states are too close to rank with confidence. DFT often gives a metal weak moments, outside its 4f shells, that the real one lacks, so this one's may not be real. In the real crystal, ordered 4f spins can induce such weak moments, and set their order."]}, "run_times": {"this_property": ["Our DFT code, r²SCAN single point with band energies, 20 runs (26 atoms, 288 k-points, spin-polarised): from 55 s (bands at 36 k-points) to 3.6 min (bands at 189 k-points) on 16 vCPUs, summing to 35 min.", "BoltzTraP2, band interpolation and Boltzmann transport, 5 runs (26 atoms): from 6 s (33 bands, 36 irreducible k-points) to 27 s (34 bands, 1,134 irreducible k-points) on 4 vCPUs (AMD EPYC), summing to 60 s.", "Together these used 9.4 vCPU-hours."]}}